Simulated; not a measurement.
{"formula": "Na3WO4F", "space_group": "Pnma", "property": "electric field gradients and quadrupole couplings", "method": {"name": "r²SCAN", "program": "dft", "known_error": "In our tests on 74 crystals, 83 quadrupole couplings of various elements lay typically 10% from the measured ones, and within 25% four times in five, though small ones can be far off."}, "notes": ["The gradients are for atoms at rest. Vzz is the tensor's principal value of largest size. A coupling is the size of eQVzz/h, for the isotope's tabulated quadrupole moment Q (Stone, IAEA, INDC(NDS)-0833, 2021). A site's number counts its element's sites in the structure's order.", "Spin–orbit coupling is left out, which can move the gradients at and beside W. In our tests it moved some heavy elements' by next to nothing, and Bi's in Bi₂Se₃ by over half.", "We haven't compared a gradient at W with measurement, so the known error doesn't cover it.", "The remaining notes are on the crystal's structure and ground state.", "In a wide-gap oxide of Ti, V, Nb, Ta, Mo or W, the gap in r²SCAN is typically 0 to 15% below the measured edge of absorption, by our tests."], "caution": "Some of these results are doubtful; see the notes after them.", "values": {"sites": {"Na1": {"Vzz_1e21_V_per_m2": -0.95, "asymmetry": 0.64, "Vzz_axis": "towards a neighbouring F", "isotope": "23Na", "quadrupole_coupling_size_MHz": 2.38, "highest_NQR_line_MHz": 1.27}, "Na2": {"Vzz_1e21_V_per_m2": 0.7, "asymmetry": 0.45, "Vzz_axis": "at 81° to its shortest bond (to F)", "isotope": "23Na", "quadrupole_coupling_size_MHz": 1.77, "highest_NQR_line_MHz": 0.913}, "W": {"Vzz_1e21_V_per_m2": 0.94, "asymmetry": 0.85}, "O1": {"Vzz_1e21_V_per_m2": 1.04, "asymmetry": 0.48, "isotope": "17O", "quadrupole_coupling_size_MHz": 0.645, "highest_NQR_line_MHz": 0.186}, "O2": {"Vzz_1e21_V_per_m2": 0.69, "asymmetry": 0.54, "isotope": "17O", "quadrupole_coupling_size_MHz": 0.426, "highest_NQR_line_MHz": 0.122}, "O3": {"Vzz_1e21_V_per_m2": 0.94, "asymmetry": 0.22, "isotope": "17O", "quadrupole_coupling_size_MHz": 0.58, "highest_NQR_line_MHz": 0.172}, "F": {"Vzz_1e21_V_per_m2": -1.68, "asymmetry": 0.06}}}, "structure": {"cell": {"a": 5.551, "b": 7.505, "c": 12.834}, "sites": [["Na", "4c", 0.2252, 0.25, 0.1079], ["Na", "8d", 0.2234, 0.5414, 0.8199], ["W", "4c", 0.2091, 0.25, 0.5844], ["O", "4c", 0.3244, 0.25, 0.4553], ["O", "4c", 0.3872, 0.25, 0.9205], ["O", "8d", 0.1887, 0.5567, 0.1512], ["F", "4c", 0.0051, 0.25, 0.2686]], "relaxed_in": "r²SCAN", "starting_structure": "a calculated one from the Materials Project"}, "ground_state": {"method": "r²SCAN", "program": "dft", "energy_above_hull_meV_per_atom": 19, "magnetic_order": "none"}, "notes_on_the_results": {"notes": ["Where the asymmetry is near 1, Vzz's sign and axis say little."]}, "run_times": {"this_property": ["r²SCAN single point with electric field gradients (36 atoms, 105 k-points): 13 s on 16 vCPUs (AMD EPYC)."]}}